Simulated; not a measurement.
{"material": "A free film of polar orthorhombic (Pca2₁) Hf0.5Zr0.5O2 with (001) faces, 4 layers of cations thick, in a 1×2 cell, at its crystal's own lattice, with 1 × (O²⁻ added on the polarisation's positive face and O²⁻ taken off on its negative one) in the cell", "series": ["A free film of polar orthorhombic (Pca2₁) Hf0.5Zr0.5O2 with (001) faces, in a 1×2 cell, at its crystal's own lattice, with 1 × (O²⁻ added on the polarisation's positive face and O²⁻ taken off on its negative one) in the cell. What changes is the thickness.", "A free film of a compound in the phase polar orthorhombic (Pca2₁) with (001) faces, 4 layers of cations thick, in a 1×2 cell, at its crystal's own lattice, with 1 × (O²⁻ added on the polarisation's positive face and O²⁻ taken off on its negative one) in the cell. What changes is the compound."], "method": "Plane-wave PAW DFT in VASP 6.6.1, with static nuclei and a 600 eV cutoff, on a neutral periodic film of Zr8Hf8O32 with 14 Å of vacuum and a dipole correction. It was cut from the crystal's r²SCAN+rVV10 structure (indexed on a cell of 5.249, 5.038 and 5.061 Å at 90.0°, 90.0° and 90.0°), with a face of 5.038 × 10.498 Å at 90.0°. Hf and Zr fill alternate planes, which cross the film. Energies are on a 2×1 k-mesh that is shifted off Γ. Levels are on a 2×1 one with Γ, which can miss a band's edge, and so are HSE06's energies, as differences from r²SCAN+rVV10's. One-shot HSE06 is HSE06's energy and levels on r²SCAN+rVV10's orbitals, without self-consistency. There is no vibrational energy, substrate or electrode. The learned potential PET-MAD, with an electrostatic term of ours, relaxed 738 arrangements of a face on 1 cut of the crystal, with the inside held, and then 48 whole films. It also relaxed 29 starts made from the forms that like films take at another thickness or strain, in a smaller cell or in a like compound, or from its own with Hf and Zr exchanged. This film comes from such a start. With steps from PET-MAD, r²SCAN+rVV10 relaxed 10 structures, and this is the lowest that keeps the phase. The others ended +0.40, +0.48, -0.53, -0.54, -0.57, -1.41, -1.86, -1.87 and -2.41 eV from it. No larger cell was searched, and no other phase unless this film or a like one fell into it. Its cations were cut only as they can be in the face's smallest cell. Every atom was free, with no symmetry. The other functionals' values are single points on that structure and on its crystal's. By our own marks, a film keeps its phase if at most a twentieth of its middle layers' bonds break, as few are new, and as vectors they lie within 0.35 Å of the crystal's on average. A bond that moves by over 1.2 Å counts as broken.", "known_errors": ["We have no measured energy for this sort of ending.", "The crystals' ionisation energies in HSE06, one-shot or self-consistent, against 9 from photoemission on oxides and GaN: 7% off on average (our mark is 10%), and 3 are too large in size; the changes between them are 71% off (mark 50%), and 24 of 27 go the right way. This missed our marks.", "A search with twice the effort, from another seed, found a lower form, by over 0.02 J/m², in 3 of 34 films with an ending or moved ions that keep their phase. The largest gain was 0.09 J/m², or 8% of their mean surface energy.", "The records give the forms so found, but a film with no such start may have missed as much.", "In PBEsol, Quantum ESPRESSO's energies for each area differ from VASP's by 1.1% on average, in 82 of our bare films.", "On average over the 306 of our bare Hf0.5Zr0.5O2 films that had both, one-shot HSE06 differs from self-consistent HSE06 by 0.2% in the energy for each area, +0.05 eV (+0.6%) in the ionisation energy and +0.13 eV (+2.4%) in the gap."], "doubts": ["Some of these results are doubtful; see the notes after them."], "thickness_at_the_crystal's_density_nm": 1.01, "r²SCAN+rVV10_phase": "Of the 84 bonds that its middle has as cut, it has broken 1, and it has made 1 new. As vectors they lie 0.27 Å from the crystal's. The coordination there is 6.7. So it keeps its phase. It is only metastable, as another film that was found lies 2.41 eV a cell (150 meV per cation) lower in r²SCAN+rVV10, at the same lattice. Of the 84 bonds that that one's middle has as cut, it has broken 19, and it has made 9 new. As vectors they lie 0.83 Å from the crystal's. The coordination there is 6.3. So it has left its phase, as it was cut. Of the compound's crystals that we calculated, each turned and strained to fit, the nearest to its middle is tetragonal (P4₂/nmc), with the atoms a root-mean-square 0.50 Å off, and the next is antipolar orthorhombic (Pbca), at 0.60 Å. That is no close fit.", "energies": {"about": "The film's energy over that of its crystal, for the area of its two faces, so it's their mean.", "surface_energy_J_per_m2": {"r²SCAN+rVV10": 2.182, "r²SCAN": 1.93, "PBEsol": 1.817, "LDA": 2.078, "one-shot HSE06": 1.792, "HSE06": 1.789, "spread_as_percent_of_the_main_value": 18}, "the_compound's_usual_phase": "monoclinic (P2₁/c)", "the_film's_energy_over_that_phase's_crystal_meV_per_cation": {"r²SCAN+rVV10": 939.7, "r²SCAN": 851.9, "PBEsol": 805.5, "LDA": 901.4, "one-shot HSE06": 806.4, "HSE06": 805.4}, "its_own_crystal's_part_of_that_meV_per_cation": {"r²SCAN+rVV10": 39.3, "r²SCAN": 55.3, "PBEsol": 55.8, "LDA": 43.9, "one-shot HSE06": 66.7, "HSE06": 67.1}, "energy_of_the_change_from_the_bare_film_eV": {"for": "each pair of charges", "r²SCAN+rVV10": 2.571, "r²SCAN": 2.788, "PBEsol": 2.383, "LDA": 2.078, "one-shot HSE06": 2.862, "HSE06": 2.855, "methods_agree_on_the_sign": "yes"}}, "r²SCAN+rVV10_stress": {"about": "The film's stress beyond its crystal's, as the mean of its two faces. It's positive where a face would shrink, and x is along the cell's first axis.", "surface_stress_N_per_m": {"xx": 0.24, "yy": 0.77, "xy": -1.82}}, "r²SCAN+rVV10_polarisation": {"the_crystal's_bound_charge_by_formal_charges": "1.83 e on each face of the cell (55 μC/cm²), positive on the bottom", "opposite_charge_of_the_moved_ions_e": 2, "cations'_mean_shift_against_the_anions_along_x_y_and_the_normal_A": {"in_the_crystal": [0.0, 0.0, -0.289], "in_the_film's_middle": [-0.015, 0.02, -0.321]}, "about_that_shift": "The film's is the crystal's, plus the mean change in each middle cation's offset from the centre of the 8 anions that are its nearest in the unstrained crystal.", "that_shift_in_the_middle_along_the_crystal's_as_percent_of_it": 111}, "levels_eV": {"the_top's_vacuum_over_the_bottom's": {"r²SCAN+rVV10": 0.27, "r²SCAN": 0.27, "PBEsol": 0.24, "LDA": 0.26, "HSE06": 0.25}, "about_the_edges": "Against the vacuum beside each face. The film's own edges are its last filled and first empty levels, wherever in the film they lie. The crystal's edges are those of the bulk, placed by the mean potential at the middle layers' cations, so they leave out surface states and confinement.", "the_film's_own_edges": {"r²SCAN+rVV10": {"top": {"ionisation_energy": 7.32, "electron_affinity": 3.84}, "bottom": {"ionisation_energy": 7.05, "electron_affinity": 3.57}, "gap": 3.48}, "one-shot HSE06": {"top": {"ionisation_energy": 8.07, "electron_affinity": 3.39}, "bottom": {"ionisation_energy": 7.81, "electron_affinity": 3.12}, "gap": 4.68}, "HSE06": {"top": {"ionisation_energy": 8.03, "electron_affinity": 3.47}, "bottom": {"ionisation_energy": 7.78, "electron_affinity": 3.22}, "gap": 4.57}}, "the_crystal's_edges": {"r²SCAN+rVV10": {"top": {"ionisation_energy": 7.96, "electron_affinity": 3.38}, "bottom": {"ionisation_energy": 7.69, "electron_affinity": 3.11}, "gap": 4.58}, "one-shot HSE06": {"top": {"ionisation_energy": 8.71, "electron_affinity": 2.88}, "bottom": {"ionisation_energy": 8.44, "electron_affinity": 2.61}, "gap": 5.83}, "HSE06": {"top": {"ionisation_energy": 8.7, "electron_affinity": 2.97}, "bottom": {"ionisation_energy": 8.45, "electron_affinity": 2.72}, "gap": 5.73}}}, "r²SCAN+rVV10_structure": {"about": "Coordinations are Hoppe's effective ones, with their weighted bond lengths. An anion's charge is Bader's, with its hydrogens'. A face's anions are those down to 1.2 Å under its outer layer of cations.", "space_group_within_0.05_A": "P1", "its_cut_leaves_two_like_faces": false, "the_crystal": {"coordination": 6.8, "bond_A": 2.139, "bader_charge_e": 2.67, "anions": ["8 O on 3 cations at 2.11 Å, -1.33 e", "8 O on 4 cations at 2.18 Å, -1.34 e"]}, "layers_of_cations_from_the_top": {"coordination": [5.1, 6.7, 6.6, 4.8], "bond_A": [2.073, 2.147, 2.134, 2.038], "bader_charge_e": [2.59, 2.66, 2.66, 2.58]}, "spacings_between_them_A": [2.456, 2.508, 2.559], "their_changes_from_the_crystal's_percent": [-2.9, -0.9, 1.1], "each_face's_anions_and_any_foreign_ones_inside": {"top": ["3 O on 2 cations at 2.01 Å, -1.23 e", "4 O on 3 cations at 2.15 Å, -1.34 e", "1 O on 4 cations at 2.22 Å, -1.37 e"], "bottom": ["5 O on 2 cations at 1.98 Å, -1.27 e", "2 O on 4 cations at 2.24 Å, -1.38 e"]}, "cell_A": [[5.038, 0.0, 0.0], [-0.003, 10.498, 0.0], [0.0, 0.0, 24.0]], "fractional_positions": {"O": "0.5407 0.8874 0.7080; 0.5325 0.6153 0.7052; 0.5100 0.1618 0.7042; 0.1141 0.4374 0.6422; 0.0792 0.9287 0.6361; 0.9437 0.1750 0.6321; 0.9728 0.6787 0.6246; 0.5801 0.3704 0.6096; 0.5553 0.8653 0.6024; 0.4712 0.1123 0.6022; 0.4922 0.6221 0.5995; 0.1124 0.3106 0.5423; 0.8974 0.0425 0.5349; 0.9315 0.5541 0.5231; 0.0982 0.8083 0.5229; 0.5311 0.3857 0.5027; 0.4244 0.1192 0.5024; 0.5515 0.8785 0.4959; 0.4656 0.6317 0.4938; 0.8821 0.2026 0.4600; 0.0587 0.9443 0.4238; 0.9262 0.6876 0.4237; 0.0552 0.4271 0.4191; 0.4494 0.1317 0.3982; 0.5280 0.3729 0.3966; 0.5270 0.8818 0.3856; 0.4543 0.6274 0.3834; 0.9825 0.1643 0.3415; 0.9230 0.5734 0.3195; 0.0422 0.8532 0.3131; 0.4093 0.3740 0.2925; 0.4749 0.0806 0.2920", "Zr": "0.3442 0.7638 0.6633; 0.2921 0.2519 0.6516; 0.7537 0.2249 0.5510; 0.7522 0.7341 0.5479; 0.2605 0.2653 0.4552; 0.2859 0.7755 0.4444; 0.7897 0.7393 0.3483; 0.6155 0.2307 0.3294", "Hf": "0.7115 0.0153 0.6587; 0.7544 0.5294 0.6507; 0.2675 0.4869 0.5586; 0.2527 0.9748 0.5574; 0.7168 0.0256 0.4505; 0.7147 0.5099 0.4467; 0.2448 0.4836 0.3480; 0.2162 0.0083 0.3447"}}, "notes_on_the_results": {"doubts": ["Any faces with which it leaves its phase are passed over, so its faces needn't be those that it has at other thicknesses.", "No barrier towards the lower film was calculated, so this one may only rest on a shoulder on the way there.", "The bare film leaves this phase, so the energy of the change from it includes that, and is only rough. "]}, "run_times": ["a crystal's r²SCAN+rVV10 relaxation in VASP, with steps from PET-MAD, 6 runs (12 to 24 atoms): 219 to 776 s each on 16 vCPUs (AMD EPYC, Intel Xeon).", "a search of the faces with the learned potential PET-MAD, 5 runs (24 to 48 atoms): 175 to 553 s each on 16 vCPUs (AMD EPYC, Intel Xeon).", "a film's r²SCAN+rVV10 relaxation in VASP, with steps from PET-MAD, 20 runs (24 to 48 atoms): 247 to 2,227 s each on 16 vCPUs (AMD EPYC, Intel Xeon).", "relaxations with the learned potential PET-MAD, 6 runs (24 to 48 atoms): 41 to 92 s each on 8 vCPUs (AMD EPYC, Intel Xeon).", "a film's single points in VASP, in r²SCAN+rVV10, r²SCAN, PBEsol and the LDA, with Bader's charges by critic2, 2 runs (24 to 48 atoms): 249 to 648 s each on 16 vCPUs (Intel Xeon).", "a film's one-shot HSE06 single point in VASP, after one in r²SCAN+rVV10, 2 runs (24 to 48 atoms): 152 to 411 s each on 16 vCPUs (AMD EPYC).", "a film's HSE06 single point in VASP, after one in r²SCAN+rVV10 (48 atoms): 1,351 s on 32 vCPUs (AMD EPYC).", "a crystal's single points in VASP, in r²SCAN+rVV10, r²SCAN, PBEsol and the LDA, with Bader's charges by critic2, 2 runs (12 to 24 atoms): 192 to 470 s each on 8 vCPUs (AMD EPYC).", "a crystal's one-shot HSE06 single point in VASP, after one in r²SCAN+rVV10 (24 atoms): 182 s on 16 vCPUs (AMD EPYC).", "a crystal's HSE06 single point in VASP, after one in r²SCAN+rVV10, 3 runs (12 to 24 atoms): 653 to 1,308 s each on 32 vCPUs (AMD EPYC, Intel Xeon).", "a crystal's single points in VASP, in r²SCAN+rVV10, r²SCAN, PBEsol and the LDA, with Bader's charges by critic2, 2 runs (12 atoms): 215 to 322 s each on 16 vCPUs (AMD EPYC).", "a crystal's one-shot HSE06 single point in VASP, after one in r²SCAN+rVV10, 3 runs (12 atoms): 125 to 210 s each on 8 vCPUs (AMD EPYC).", "a film's HSE06 single point in VASP, after one in r²SCAN+rVV10 (24 atoms): 1,801 s on 16 vCPUs (AMD EPYC).", "a crystal's HSE06 single point in VASP, after one in r²SCAN+rVV10 (12 atoms): 576 s on 16 vCPUs (Intel Xeon)."]}